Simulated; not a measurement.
{"formula": "Rb2Np2Se5", "space_group": "Cmce", "property": "magnetic ground state among collinear orders", "method": {"name": "r²SCAN+rVV10", "program": "dft", "known_error": "On compounds of Ce, Yb and the actinides in our tests, it told rightly whether a magnet has a net moment or is an antiferromagnet in 29 of 41, and gave moments to 30 of 43 that have no magnetic order."}, "notes": ["The moments are spins alone, and a site's is that within a sphere whose radius is about 0.4 of its atom's shortest bond.", "A label such as Se1 counts that element's sites, in the structure's order.", "The values with spin–orbit coupling rest on a further run, with no atom moved and the spins started along c. All the others leave it out. A small change in an actinide's spin doesn't show that the coupling matters little.", "The polarisation is averaged over about 0.1 eV.", "A partly filled 5f shell has several states in r²SCAN, and a calculation can end in one that is up to 0.1 eV per atom above the lowest, with another gap and another ranking of the magnetic orders.", "The moments on neptunium are the spins alone, without the orbital moment, which opposes the spin and is usually as large or larger. The real moments on neptunium, and their order, may be quite different, or they may vanish.", "r²SCAN+rVV10 can give a metal moments that are too large, or that the real one lacks, and can choose the wrong order."], "caution": "Some of these results are doubtful; see the notes after them.", "values": {"magnetic_order": "ferromagnetic", "kind_of_order_is_decided_in_this_method": false, "net_moment_μB_per_formula_unit": 6.0, "magnetisation_T": 0.27, "site_moments_μB": {"Np": 3.14, "Se1": -0.16, "Se2": -0.12}, "spin_polarisation_at_fermi_level_percent": 100, "whole_band_gap_of_the_insulating_spin_eV": 1.34, "with_spin_orbit": {"sizes_of_spin_moments_μB": {"Np": 2.94, "Se": 0.1}, "net_spin_moment_μB_per_formula_unit": 5.77}, "without_it_on_the_same_k_points": {"sizes_of_spin_moments_μB": {"Np": 3.17, "Se": 0.14}, "net_spin_moment_μB_per_formula_unit": 6.0}, "list_of_orders": [{"order": "spins opposed in none of the Np–Np pairs at 3.60 Å, none at 4.24 Å, none at 6.00 Å and all at 8.32 Å", "energy_meV_per_magnetic_atom": 0.0}, {"order": "parallel spins", "energy_meV_per_magnetic_atom": 0}, {"order": "spins opposed in none of the Np–Np pairs at 3.60 Å, half at 4.24 Å, all at 6.00 Å and half at 8.32 Å", "energy_meV_per_magnetic_atom": 16.5}, {"order": "spins opposed in none of the Np–Np pairs at 3.60 Å, all at 4.24 Å, none at 6.00 Å and none at 8.32 Å", "energy_meV_per_magnetic_atom": 29}]}, "structure": {"cell": {"a": 16.396, "b": 7.979, "c": 7.982}, "sites": [["Rb", "8d", 0.2066, 0, 0], ["Np", "8f", 0, 0.1595, 0.3405], ["Se", "4a", 0, 0, 0], ["Se", "16g", 0.1092, 0.1446, 0.6445]], "relaxed_in": "r²SCAN+rVV10", "starting_structure": "a calculated one from the Open Quantum Materials Database"}, "ground_state": {"method": "r²SCAN+rVV10", "program": "dft", "energy_above_hull_meV_per_atom": 49}, "notes_on_the_results": {"notes": ["By their coarse meshes of k-points, the list's energies can be several meV off.", "The magnetic order is undecided, since the lowest states are too close to rank with confidence. One of them has opposed spins and no net moment, and the values are for another. The pairs that Se bridges at over 140° are Np–Se–Np at 6.00 Å (180°).", "No state is clearly lower than this one, of those found from 12 collinear starts. The list's distances and energies, per Np, are from rougher runs with fewer k-points, on the structure relaxed from parallel spins. With the full k-points, and relaxed only where that promised a gain, the best other state lies 0.1 meV per Np lower. That is so slight that parallel spins are shown by convention. The list leaves out further states, from +31 up.", "It is a half-metal, with its gap in the minority spin. r²SCAN puts the filled 5f levels of neptunium too high and the empty ones too low, which can close a gap, and then makes its magnetic order and spin polarisation unreliable.", "The ground state's bands, in r²SCAN+rVV10, touch or overlap only slightly, and that functional can close a real gap."]}}